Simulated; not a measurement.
{"formula": "CaB6", "space_group": "Pm-3m", "property": "shifts of the vibrations at Γ with pressure", "method": {"name": "harmonic modes at Γ, from force constants by perturbation theory in r²SCAN, in cells with 2% less and more volume, with the shape and atoms relaxed", "program": "The DFT code, with our own scripts for the modes and their slopes", "known_error": "In our only test on a metal, Sb, the slope was nearly twice the measured one, while in 14 insulators without moments, half of 62 measured slopes, all under 10 cm⁻¹ per GPa, were met within 0.4."}, "notes": ["A Grüneisen parameter is −d ln ν/d ln V, and a slope is that times the frequency over the bulk modulus, both at zero pressure and 0 K.", "In our tests, two codes' Grüneisen parameters differed by up to 0.15 for lines above 170 cm⁻¹, and mostly by up to 0.4 for those from 90 to 150, and none under 90 was compared. For a line near 90 cm⁻¹ that pressure softens fast, they were −5.9 and −4.4.", "In our tests on 20 non-magnetic metals in r²SCAN, 1.5 times the k-points along each axis changed the highest line's Grüneisen parameter by 3% or less in 18, and by 10 and 14% in the other two.", "The k-points can move a metal's low modes far: in our tests a denser mesh raised one by half in one metal, and made a large imaginary one real in another."], "caution": "Some of these results are doubtful; see the notes after them.", "values": {"highest_mode_slope_cm-1_per_GPa": 10.8, "highest_mode_gruneisen_parameter": 1.31, "least_gruneisen_parameter_of_modes_from_50_cm-1": 0.04, "modes": [{"frequency_cm-1": 132, "symmetry": "T1u", "allowed_in": "infrared", "gruneisen_parameter": 3.9, "slope_cm-1_per_GPa": 3.3, "kinetic_energy_and_motion": "Ca 62%, B 38%"}, {"frequency_cm-1": 476, "symmetry": "T2u", "allowed_in": "neither Raman nor infrared", "gruneisen_parameter": 1.14, "slope_cm-1_per_GPa": 3.5, "kinetic_energy_and_motion": "B 100%"}, {"frequency_cm-1": 614, "symmetry": "T1g", "allowed_in": "neither Raman nor infrared", "gruneisen_parameter": 0.04, "slope_cm-1_per_GPa": 0.2, "kinetic_energy_and_motion": "B 100%"}, {"frequency_cm-1": 799, "symmetry": "T2g", "allowed_in": "Raman", "gruneisen_parameter": 0.83, "slope_cm-1_per_GPa": 4.3, "kinetic_energy_and_motion": "B 100%"}, {"frequency_cm-1": 898, "symmetry": "T1u", "allowed_in": "infrared", "gruneisen_parameter": 0.95, "slope_cm-1_per_GPa": 5.5, "kinetic_energy_and_motion": "B 100%; stretches B–B"}, {"frequency_cm-1": 1156, "symmetry": "Eg", "allowed_in": "Raman", "gruneisen_parameter": 1.27, "slope_cm-1_per_GPa": 9.5, "kinetic_energy_and_motion": "B 100%; stretches B–B"}, {"frequency_cm-1": 1280, "symmetry": "A1g", "allowed_in": "Raman", "gruneisen_parameter": 1.31, "slope_cm-1_per_GPa": 10.8, "kinetic_energy_and_motion": "B 100%; stretches B–B"}], "bulk_modulus_GPa": 155}, "measured": ["The measured highest Raman-active phonon that isn't an LO mode is 1279 cm⁻¹, at room temperature, by Raman scattering, on a powder (Liu et al., Chinese Physics B, 2019).", "A measured frequency includes anharmonicity, which a harmonic one leaves out, and a mode that the measurement doesn't see can lie higher.", "Measured: bulk modulus 170 GPa (powder, synchrotron XRD in a diamond anvil cell at room temperature)."], "structure": {"cell": {"a": 4.137}, "sites": [["Ca", "1a", 0, 0, 0], ["B", "6f", 0.2019, 0.5, 0.5]], "relaxed_in": "r²SCAN", "starting_structure": "a measured one from the Crystallography Open Database"}, "ground_state": {"method": "r²SCAN", "program": "dft", "energy_above_hull_meV_per_atom": 0, "magnetic_order": "none"}, "notes_on_the_results": {"notes": ["If it's really a metal, free electrons largely hide the infrared lines.", "A separate calculation of its harmonic spectrum, by frozen waves, found no imaginary mode at its own wavevectors.", "The remaining notes are on the crystal's structure and ground state.", "The ground state's bands, in r²SCAN, touch or overlap only slightly, and that functional can close a real gap."]}, "run_times": {"this_property": ["r²SCAN relaxation in a fixed cell, 3 runs (7 atoms, 1,372 k-points, 3 steps): 9 to 11 s each on 4 vCPUs (AMD EPYC), summing to 30 s.", "r²SCAN DFPT Γ-point phonons with their ground state, 3 runs (7 atoms, 1,372 k-points): 35 s each on 16 vCPUs (AMD EPYC), summing to 1.8 min.", "Together these used 30 vCPU-minutes."]}}